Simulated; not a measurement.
{"series": "interstitial H in a stack of orthorhombic HfO₂(100) on amorphous SiO₂, by its depth at interface 1, orthorhombic HfO₂(100) under amorphous SiO₂", "what_changes": "its depth, and with it the local bonds and strain, and the potential of any built-in field, which in a glass is an accident of this small cell", "about": "These values are gathered from the members' own records, and the series may have further members that aren't given here. A pair of members is compared in the methods that have both. The methods disagree on it if two put it in opposite orders, each by more than any stated margin, and it's otherwise too close to tell if one is within that margin. Signs are counted likewise. A percentage is null where the mean size is within the margin. Agreement between methods doesn't show that they're right.", "quantities": [{"quantity": "the formation energy of charge 0, in eV, with atoms exchanged with their elements", "methods_and_checks": ["Plane-wave PAW DFT, with waves that fade out about a cutoff of 510 eV and end at 561, the one k-point (¼, ¼, ¼) and 0.01 eV of Gaussian smearing. The meta-GGA r²SCAN and the screened hybrid HSE06 each relaxed all the atoms, at a fixed lattice. Each cell is a periodic stack of 200 to 350 atoms or so, and a charge's images are corrected for in a model of layered dielectrics. Each charge has the lowest form that a search found near that site with the charge kept at the defect. Where a level lies outside the stack's gap, one of its charges is only metastable, and may lie several eV over a form that gives its carrier to the bands. A layer's band edges are calculated apart, in the same functional on a k-mesh, and lined up by the potential at its inner atoms. They are the bulk material's, and lack a thin layer's confinement, though a monolayer's are those of the lone sheet. A crystal's have r²SCAN's shift from spin–orbit coupling, which nothing else has, and a glass's lie in the tails of its bands. Against 10 measured levels of dangling bonds at Si and SiC under SiO₂, HSE06 was 0.58 eV off on average (28% of the gap). That failed our check, as it did no better between like cases than predicting no change. On Si its +1/0 levels were on average 0.31 eV too low (28%), and its 0/−1 levels 0.13 eV too high (12%). On SiC those of a C adatom over a second-layer C, which may not be the measured centre, were 2.01 eV too high (62%). Against 46 measured levels of main-group defects in bulk crystals, placed in the middle of such stacks' channels, HSE06 gave a value for 43, and was 0.13 eV off on average (7% of the gap). That missed our marks, but beat predicting no change between like cases. Against 24 measured levels of transition metals placed likewise, HSE06 was 0.18 eV off on average (13% of the gap). That passed our check. Against 9 measured levels in insulators, which are less surely assigned, HSE06 gave a value for 7, and was 0.54 eV off on average (8% of the insulator's calculated gap), mostly too low. That missed our marks, but beat predicting no change between like cases. Against 36 measured valence offsets at insulators, HSE06 was 0.73 eV off on average (36% of their size), mostly too low. That missed our marks, but beat predicting no change between like cases. HSE06's isotropic hyperfine couplings were a median of 22% from 9 measured ones. That missed our marks, but beat predicting no change between like cases."], "members": [{"member": "6.1 Å into the orthorhombic HfO₂ from interface 2, orthorhombic HfO₂(100) over amorphous SiO₂ (started beside O57)", "note": "In HSE06's charge 0 the H is no atom or hydride, but still a proton on an anion, and each electron beyond charge +1 lies on the stack's own atoms beside it.", "HSE06": 2.79, "HISS": 2.97, "r²SCAN": 2.73}, {"member": "3.5 Å into the orthorhombic HfO₂ from interface 1, orthorhombic HfO₂(100) under amorphous SiO₂ (started beside O98)", "note": "In charge −1 the atoms ended in different forms in HSE06 and r²SCAN, so part of their difference is one of structure. In HSE06's charge 0 the H is no atom or hydride, but still a proton on an anion, and each electron beyond charge +1 lies on the stack's own atoms beside it.", "HSE06": 2.83, "HISS": 2.99, "r²SCAN": 2.75}, {"member": "0.7 Å into the amorphous SiO₂ from interface 1, orthorhombic HfO₂(100) under amorphous SiO₂ (started beside O121)", "HSE06": 3.35, "HISS": 3.38}, {"member": "0.9 Å into the amorphous SiO₂ from interface 1, orthorhombic HfO₂(100) under amorphous SiO₂ (started beside O233)", "note": "In HSE06's charge 0 the H is no atom or hydride, but still a proton on an anion, and each electron beyond charge +1 lies on the stack's own atoms beside it.", "HSE06": 2.05, "HISS": 2.1, "r²SCAN": 2.08}, {"member": "1.8 Å into the amorphous SiO₂ from interface 1, orthorhombic HfO₂(100) under amorphous SiO₂ (started beside O145)", "note": "In HSE06's charge 0 the H is no atom or hydride, but still a proton on an anion, and each electron beyond charge +1 lies on the stack's own atoms beside it.", "HSE06": 1.75, "HISS": 1.78, "r²SCAN": 1.77}, {"member": "1.9 Å into the amorphous SiO₂ from interface 1, orthorhombic HfO₂(100) under amorphous SiO₂ (started beside O254)", "note": "In HSE06's charge 0 the H is no atom or hydride, but still a proton on an anion, and each electron beyond charge +1 lies on the stack's own atoms beside it.", "HSE06": 1.75, "HISS": 1.78, "r²SCAN": 1.77}, {"member": "6.4 Å into the amorphous SiO₂ from interface 1, orthorhombic HfO₂(100) under amorphous SiO₂ (started beside O149)", "note": "In HSE06's charge 0 the H is no atom or hydride, but still a proton on an anion, and each electron beyond charge +1 lies on the stack's own atoms beside it.", "HSE06": 2.28, "HISS": 2.38, "r²SCAN": 2.2}], "agreement": {"margin": 0.05, "all methods": {"on_each_member's_sign": {"agree": 7, "disagree": 0}, "on_each_pair's_order": {"agree": 19, "disagree": 0, "too_close_to_tell": 2}}, "HISS against HSE06": {"on_each_member's_sign": {"agree": 7, "disagree": 0}, "on_each_pair's_order": {"agree": 19, "disagree": 0, "too_close_to_tell": 2}, "mean_difference": 0.0829, "mean_absolute_difference_as_percent_of_the_mean_size": 3.5, "mean_absolute_difference_in_changes_between_members_as_percent_of_their_mean_size": 10.1}, "r²SCAN against HSE06": {"on_each_member's_sign": {"agree": 6, "disagree": 0}, "on_each_pair's_order": {"agree": 13, "disagree": 0, "too_close_to_tell": 2}, "mean_difference": -0.025, "mean_absolute_difference_as_percent_of_the_mean_size": 2.2, "mean_absolute_difference_in_changes_between_members_as_percent_of_their_mean_size": 10.6}}}, {"quantity": "the level 0/−1, in eV over the valence edge of orthorhombic HfO₂", "methods_and_checks": ["Plane-wave PAW DFT, with waves that fade out about a cutoff of 510 eV and end at 561, the one k-point (¼, ¼, ¼) and 0.01 eV of Gaussian smearing. The meta-GGA r²SCAN and the screened hybrid HSE06 each relaxed all the atoms, at a fixed lattice. Each cell is a periodic stack of 200 to 350 atoms or so, and a charge's images are corrected for in a model of layered dielectrics. Each charge has the lowest form that a search found near that site with the charge kept at the defect. Where a level lies outside the stack's gap, one of its charges is only metastable, and may lie several eV over a form that gives its carrier to the bands. A layer's band edges are calculated apart, in the same functional on a k-mesh, and lined up by the potential at its inner atoms. They are the bulk material's, and lack a thin layer's confinement, though a monolayer's are those of the lone sheet. A crystal's have r²SCAN's shift from spin–orbit coupling, which nothing else has, and a glass's lie in the tails of its bands. Against 10 measured levels of dangling bonds at Si and SiC under SiO₂, HSE06 was 0.58 eV off on average (28% of the gap). That failed our check, as it did no better between like cases than predicting no change. On Si its +1/0 levels were on average 0.31 eV too low (28%), and its 0/−1 levels 0.13 eV too high (12%). On SiC those of a C adatom over a second-layer C, which may not be the measured centre, were 2.01 eV too high (62%). Against 46 measured levels of main-group defects in bulk crystals, placed in the middle of such stacks' channels, HSE06 gave a value for 43, and was 0.13 eV off on average (7% of the gap). That missed our marks, but beat predicting no change between like cases. Against 24 measured levels of transition metals placed likewise, HSE06 was 0.18 eV off on average (13% of the gap). That passed our check. Against 9 measured levels in insulators, which are less surely assigned, HSE06 gave a value for 7, and was 0.54 eV off on average (8% of the insulator's calculated gap), mostly too low. That missed our marks, but beat predicting no change between like cases. Against 36 measured valence offsets at insulators, HSE06 was 0.73 eV off on average (36% of their size), mostly too low. That missed our marks, but beat predicting no change between like cases. HSE06's isotropic hyperfine couplings were a median of 22% from 9 measured ones. That missed our marks, but beat predicting no change between like cases."], "members": [{"member": "in charge 0, 6.1 Å into the orthorhombic HfO₂ from interface 2, orthorhombic HfO₂(100) over amorphous SiO₂; in charge −1, 6.1 Å into the orthorhombic HfO₂ from interface 1, orthorhombic HfO₂(100) under amorphous SiO₂ (started beside O57)", "note": "In HSE06 these two charges are never the lowest together. In HSE06's charge 0 the H is no atom or hydride, but still a proton on an anion, and each electron beyond charge +1 lies on the stack's own atoms beside it.", "HSE06": 2.4, "HISS": 2.92, "TASK": 1.78, "r²SCAN": 1.64}, {"member": "in charge 0, 3.5 Å into the orthorhombic HfO₂ from interface 1, orthorhombic HfO₂(100) under amorphous SiO₂; in charge −1, 3.5 Å into the orthorhombic HfO₂ from interface 1, orthorhombic HfO₂(100) under amorphous SiO₂ (started beside O98)", "note": "In HSE06 these two charges are never the lowest together. In charge −1 the atoms ended in different forms in HSE06 and r²SCAN, so part of their difference is one of structure. In HSE06's charge 0 the H is no atom or hydride, but still a proton on an anion, and each electron beyond charge +1 lies on the stack's own atoms beside it.", "HSE06": 2.45, "HISS": 3.02, "TASK": 1.8, "r²SCAN": 1.68}, {"member": "in charge 0, 0.7 Å into the amorphous SiO₂ from interface 1, orthorhombic HfO₂(100) under amorphous SiO₂; in charge −1, 0.7 Å into the amorphous SiO₂ from interface 1, orthorhombic HfO₂(100) under amorphous SiO₂ (started beside O121)", "note": "In HSE06 these two charges are never the lowest together.", "HSE06": 0.95, "HISS": 1.6, "TASK": 0.12}, {"member": "in charge 0, 0.9 Å into the amorphous SiO₂ from interface 1, orthorhombic HfO₂(100) under amorphous SiO₂; in charge −1, 0.7 Å into the amorphous SiO₂ from interface 1, orthorhombic HfO₂(100) under amorphous SiO₂ (started beside O233)", "note": "In HSE06 these two charges are never the lowest together. In HSE06's charge 0 the H is no atom or hydride, but still a proton on an anion, and each electron beyond charge +1 lies on the stack's own atoms beside it.", "HSE06": 2.25, "HISS": 2.87, "TASK": 1.26, "r²SCAN": 1.33}, {"member": "in charge 0, 1.9 Å into the amorphous SiO₂ from interface 1, orthorhombic HfO₂(100) under amorphous SiO₂; in charge −1, 0.7 Å into the amorphous SiO₂ from interface 1, orthorhombic HfO₂(100) under amorphous SiO₂ (started beside O254)", "note": "In HSE06 these two charges are never the lowest together. In HSE06's charge 0 the H is no atom or hydride, but still a proton on an anion, and each electron beyond charge +1 lies on the stack's own atoms beside it.", "HSE06": 2.55, "HISS": 3.19, "TASK": 1.71, "r²SCAN": 1.63}, {"member": "in charge 0, 1.8 Å into the amorphous SiO₂ from interface 1, orthorhombic HfO₂(100) under amorphous SiO₂; in charge −1, 2.5 Å into the amorphous SiO₂ from interface 1, orthorhombic HfO₂(100) under amorphous SiO₂ (started beside O145)", "note": "In HSE06 these two charges are never the lowest together. In HSE06's charge 0 the H is no atom or hydride, but still a proton on an anion, and each electron beyond charge +1 lies on the stack's own atoms beside it.", "HSE06": 2.29, "HISS": 2.93, "TASK": 1.21, "r²SCAN": 1.38}, {"member": "in charge 0, 6.4 Å into the amorphous SiO₂ from interface 1, orthorhombic HfO₂(100) under amorphous SiO₂; in charge −1, 4.8 Å into the amorphous SiO₂ from interface 2, orthorhombic HfO₂(100) over amorphous SiO₂ (started beside O149)", "note": "In HSE06 these two charges are never the lowest together. In HSE06's charge 0 the H is no atom or hydride, but still a proton on an anion, and each electron beyond charge +1 lies on the stack's own atoms beside it.", "HSE06": 3.73, "HISS": 4.49, "TASK": 3.31, "r²SCAN": 2.93}], "agreement": {"margin": 0.05, "HISS against HSE06": {"on_each_member's_sign": {"agree": 7, "disagree": 0}, "on_each_pair's_order": {"agree": 17, "disagree": 0, "too_close_to_tell": 4}, "mean_difference": 0.629, "mean_absolute_difference_as_percent_of_the_mean_size": 26.5, "mean_absolute_difference_in_changes_between_members_as_percent_of_their_mean_size": 9.9}, "TASK against HSE06": {"on_each_member's_sign": {"agree": 7, "disagree": 0}, "on_each_pair's_order": {"agree": 17, "disagree": 2, "too_close_to_tell": 2}, "mean_difference": -0.776, "mean_absolute_difference_as_percent_of_the_mean_size": 32.7, "mean_absolute_difference_in_changes_between_members_as_percent_of_their_mean_size": 32.0}, "r²SCAN against HSE06": {"on_each_member's_sign": {"agree": 6, "disagree": 0}, "on_each_pair's_order": {"agree": 11, "disagree": 0, "too_close_to_tell": 4}, "mean_difference": -0.847, "mean_absolute_difference_as_percent_of_the_mean_size": 32.4, "mean_absolute_difference_in_changes_between_members_as_percent_of_their_mean_size": 16.5}}}, {"quantity": "the formation energy of charge −1, in eV, with atoms exchanged with their elements and the Fermi level at the valence edge of orthorhombic HfO₂", "methods_and_checks": ["Plane-wave PAW DFT, with waves that fade out about a cutoff of 510 eV and end at 561, the one k-point (¼, ¼, ¼) and 0.01 eV of Gaussian smearing. The meta-GGA r²SCAN and the screened hybrid HSE06 each relaxed all the atoms, at a fixed lattice. Each cell is a periodic stack of 200 to 350 atoms or so, and a charge's images are corrected for in a model of layered dielectrics. Each charge has the lowest form that a search found near that site with the charge kept at the defect. Where a level lies outside the stack's gap, one of its charges is only metastable, and may lie several eV over a form that gives its carrier to the bands. A layer's band edges are calculated apart, in the same functional on a k-mesh, and lined up by the potential at its inner atoms. They are the bulk material's, and lack a thin layer's confinement, though a monolayer's are those of the lone sheet. A crystal's have r²SCAN's shift from spin–orbit coupling, which nothing else has, and a glass's lie in the tails of its bands. Against 10 measured levels of dangling bonds at Si and SiC under SiO₂, HSE06 was 0.58 eV off on average (28% of the gap). That failed our check, as it did no better between like cases than predicting no change. On Si its +1/0 levels were on average 0.31 eV too low (28%), and its 0/−1 levels 0.13 eV too high (12%). On SiC those of a C adatom over a second-layer C, which may not be the measured centre, were 2.01 eV too high (62%). Against 46 measured levels of main-group defects in bulk crystals, placed in the middle of such stacks' channels, HSE06 gave a value for 43, and was 0.13 eV off on average (7% of the gap). That missed our marks, but beat predicting no change between like cases. Against 24 measured levels of transition metals placed likewise, HSE06 was 0.18 eV off on average (13% of the gap). That passed our check. Against 9 measured levels in insulators, which are less surely assigned, HSE06 gave a value for 7, and was 0.54 eV off on average (8% of the insulator's calculated gap), mostly too low. That missed our marks, but beat predicting no change between like cases. Against 36 measured valence offsets at insulators, HSE06 was 0.73 eV off on average (36% of their size), mostly too low. That missed our marks, but beat predicting no change between like cases. HSE06's isotropic hyperfine couplings were a median of 22% from 9 measured ones. That missed our marks, but beat predicting no change between like cases."], "members": [{"member": "6.1 Å into the orthorhombic HfO₂ from interface 1, orthorhombic HfO₂(100) under amorphous SiO₂ (started beside O57)", "note": "In HSE06's charge 0 the H is no atom or hydride, but still a proton on an anion, and each electron beyond charge +1 lies on the stack's own atoms beside it.", "HSE06": 5.18, "HISS": 5.89, "r²SCAN": 4.37}, {"member": "3.5 Å into the orthorhombic HfO₂ from interface 1, orthorhombic HfO₂(100) under amorphous SiO₂ (started beside O98)", "note": "In charge −1 the atoms ended in different forms in HSE06 and r²SCAN, so part of their difference is one of structure. In HSE06's charge 0 the H is no atom or hydride, but still a proton on an anion, and each electron beyond charge +1 lies on the stack's own atoms beside it.", "HSE06": 5.28, "HISS": 6.01, "r²SCAN": 4.44}, {"member": "0.7 Å into the amorphous SiO₂ from interface 1, orthorhombic HfO₂(100) under amorphous SiO₂ (started beside O233)", "note": "In HSE06's charge 0 the H is no atom or hydride, but still a proton on an anion, and each electron beyond charge +1 lies on the stack's own atoms beside it.", "HSE06": 4.3, "HISS": 4.98, "r²SCAN": 3.4}, {"member": "0.7 Å into the amorphous SiO₂ from interface 1, orthorhombic HfO₂(100) under amorphous SiO₂ (started beside O254)", "note": "In HSE06's charge 0 the H is no atom or hydride, but still a proton on an anion, and each electron beyond charge +1 lies on the stack's own atoms beside it.", "HSE06": 4.3, "HISS": 4.97, "r²SCAN": 3.4}, {"member": "0.7 Å into the amorphous SiO₂ from interface 1, orthorhombic HfO₂(100) under amorphous SiO₂ (started beside O121)", "HSE06": 4.3, "HISS": 4.98, "r²SCAN": 3.4}, {"member": "2.5 Å into the amorphous SiO₂ from interface 1, orthorhombic HfO₂(100) under amorphous SiO₂ (started beside O145)", "note": "In HSE06's charge 0 the H is no atom or hydride, but still a proton on an anion, and each electron beyond charge +1 lies on the stack's own atoms beside it.", "HSE06": 4.04, "HISS": 4.71, "r²SCAN": 3.15}, {"member": "4.8 Å into the amorphous SiO₂ from interface 2, orthorhombic HfO₂(100) over amorphous SiO₂ (started beside O149)", "note": "In HSE06's charge 0 the H is no atom or hydride, but still a proton on an anion, and each electron beyond charge +1 lies on the stack's own atoms beside it.", "HSE06": 6.02, "HISS": 6.87, "r²SCAN": 5.13}], "agreement": {"margin": 0.05, "all methods": {"on_each_member's_sign": {"agree": 7, "disagree": 0}, "on_each_pair's_order": {"agree": 18, "disagree": 0, "too_close_to_tell": 3}}, "HISS against HSE06": {"on_each_member's_sign": {"agree": 7, "disagree": 0}, "on_each_pair's_order": {"agree": 18, "disagree": 0, "too_close_to_tell": 3}, "mean_difference": 0.713, "mean_absolute_difference_as_percent_of_the_mean_size": 14.9, "mean_absolute_difference_in_changes_between_members_as_percent_of_their_mean_size": 7.9}, "r²SCAN against HSE06": {"on_each_member's_sign": {"agree": 7, "disagree": 0}, "on_each_pair's_order": {"agree": 18, "disagree": 0, "too_close_to_tell": 3}, "mean_difference": -0.876, "mean_absolute_difference_as_percent_of_the_mean_size": 18.3, "mean_absolute_difference_in_changes_between_members_as_percent_of_their_mean_size": 4.6}}}, {"quantity": "the level +1/0, in eV over the valence edge of orthorhombic HfO₂", "methods_and_checks": ["Plane-wave PAW DFT, with waves that fade out about a cutoff of 510 eV and end at 561, the one k-point (¼, ¼, ¼) and 0.01 eV of Gaussian smearing. The meta-GGA r²SCAN and the screened hybrid HSE06 each relaxed all the atoms, at a fixed lattice. Each cell is a periodic stack of 200 to 350 atoms or so, and a charge's images are corrected for in a model of layered dielectrics. Each charge has the lowest form that a search found near that site with the charge kept at the defect. Where a level lies outside the stack's gap, one of its charges is only metastable, and may lie several eV over a form that gives its carrier to the bands. A layer's band edges are calculated apart, in the same functional on a k-mesh, and lined up by the potential at its inner atoms. They are the bulk material's, and lack a thin layer's confinement, though a monolayer's are those of the lone sheet. A crystal's have r²SCAN's shift from spin–orbit coupling, which nothing else has, and a glass's lie in the tails of its bands. Against 10 measured levels of dangling bonds at Si and SiC under SiO₂, HSE06 was 0.58 eV off on average (28% of the gap). That failed our check, as it did no better between like cases than predicting no change. On Si its +1/0 levels were on average 0.31 eV too low (28%), and its 0/−1 levels 0.13 eV too high (12%). On SiC those of a C adatom over a second-layer C, which may not be the measured centre, were 2.01 eV too high (62%). Against 46 measured levels of main-group defects in bulk crystals, placed in the middle of such stacks' channels, HSE06 gave a value for 43, and was 0.13 eV off on average (7% of the gap). That missed our marks, but beat predicting no change between like cases. Against 24 measured levels of transition metals placed likewise, HSE06 was 0.18 eV off on average (13% of the gap). That passed our check. Against 9 measured levels in insulators, which are less surely assigned, HSE06 gave a value for 7, and was 0.54 eV off on average (8% of the insulator's calculated gap), mostly too low. That missed our marks, but beat predicting no change between like cases. Against 36 measured valence offsets at insulators, HSE06 was 0.73 eV off on average (36% of their size), mostly too low. That missed our marks, but beat predicting no change between like cases. HSE06's isotropic hyperfine couplings were a median of 22% from 9 measured ones. That missed our marks, but beat predicting no change between like cases."], "members": [{"member": "in charge +1, 4.1 Å into the orthorhombic HfO₂ from interface 1, orthorhombic HfO₂(100) under amorphous SiO₂; in charge 0, 6.1 Å into the orthorhombic HfO₂ from interface 2, orthorhombic HfO₂(100) over amorphous SiO₂ (started beside O57)", "note": "In HSE06 these two charges are never the lowest together. In HSE06's charge 0 the H is no atom or hydride, but still a proton on an anion, and each electron beyond charge +1 lies on the stack's own atoms beside it.", "HSE06": 5.59, "HISS": 6.4, "TASK": 5.22, "r²SCAN": 4.69}, {"member": "in charge +1, 4.0 Å into the orthorhombic HfO₂ from interface 1, orthorhombic HfO₂(100) under amorphous SiO₂; in charge 0, 3.5 Å into the orthorhombic HfO₂ from interface 1, orthorhombic HfO₂(100) under amorphous SiO₂ (started beside O98)", "note": "In HSE06 these two charges are never the lowest together. In charge −1 the atoms ended in different forms in HSE06 and r²SCAN, so part of their difference is one of structure. In HSE06's charge 0 the H is no atom or hydride, but still a proton on an anion, and each electron beyond charge +1 lies on the stack's own atoms beside it.", "HSE06": 5.49, "HISS": 6.3, "TASK": 5.21, "r²SCAN": 4.58}, {"member": "in charge +1, 0.7 Å into the amorphous SiO₂ from interface 1, orthorhombic HfO₂(100) under amorphous SiO₂; in charge 0, 0.7 Å into the amorphous SiO₂ from interface 1, orthorhombic HfO₂(100) under amorphous SiO₂ (started beside O121)", "note": "In HSE06 these two charges are never the lowest together.", "HSE06": 7.24, "HISS": 8.01, "TASK": 6.78}, {"member": "in charge +1, 1.5 Å into the amorphous SiO₂ from interface 1, orthorhombic HfO₂(100) under amorphous SiO₂; in charge 0, 0.9 Å into the amorphous SiO₂ from interface 1, orthorhombic HfO₂(100) under amorphous SiO₂ (started beside O233)", "note": "In HSE06 these two charges are never the lowest together. In HSE06's charge 0 the H is no atom or hydride, but still a proton on an anion, and each electron beyond charge +1 lies on the stack's own atoms beside it.", "HSE06": 5.77, "HISS": 6.54, "TASK": 5.42, "r²SCAN": 4.94}, {"member": "in charge +1, 1.2 Å into the amorphous SiO₂ from interface 1, orthorhombic HfO₂(100) under amorphous SiO₂; in charge 0, 1.9 Å into the amorphous SiO₂ from interface 1, orthorhombic HfO₂(100) under amorphous SiO₂ (started beside O254)", "note": "In HSE06 these two charges are never the lowest together. In HSE06's charge 0 the H is no atom or hydride, but still a proton on an anion, and each electron beyond charge +1 lies on the stack's own atoms beside it.", "HSE06": 5.72, "HISS": 6.46, "TASK": 5.3, "r²SCAN": 4.89}, {"member": "in charge +1, 1.4 Å into the amorphous SiO₂ from interface 1, orthorhombic HfO₂(100) under amorphous SiO₂; in charge 0, 1.8 Å into the amorphous SiO₂ from interface 1, orthorhombic HfO₂(100) under amorphous SiO₂ (started beside O145)", "note": "In HSE06 these two charges are never the lowest together. In HSE06's charge 0 the H is no atom or hydride, but still a proton on an anion, and each electron beyond charge +1 lies on the stack's own atoms beside it.", "HSE06": 5.12, "HISS": 5.81, "TASK": 4.73, "r²SCAN": 4.3}, {"member": "in charge +1, 5.7 Å into the amorphous SiO₂ from interface 1, orthorhombic HfO₂(100) under amorphous SiO₂; in charge 0, 6.4 Å into the amorphous SiO₂ from interface 1, orthorhombic HfO₂(100) under amorphous SiO₂ (started beside O149)", "note": "In HSE06 these two charges are never the lowest together. In HSE06's charge 0 the H is no atom or hydride, but still a proton on an anion, and each electron beyond charge +1 lies on the stack's own atoms beside it.", "HSE06": 4.72, "HISS": 5.44, "TASK": 3.71, "r²SCAN": 3.79}], "agreement": {"margin": 0.05, "HISS against HSE06": {"on_each_member's_sign": {"agree": 7, "disagree": 0}, "on_each_pair's_order": {"agree": 20, "disagree": 0, "too_close_to_tell": 1}, "mean_difference": 0.759, "mean_absolute_difference_as_percent_of_the_mean_size": 13.4, "mean_absolute_difference_in_changes_between_members_as_percent_of_their_mean_size": 6.3}, "TASK against HSE06": {"on_each_member's_sign": {"agree": 7, "disagree": 0}, "on_each_pair's_order": {"agree": 19, "disagree": 0, "too_close_to_tell": 2}, "mean_difference": -0.469, "mean_absolute_difference_as_percent_of_the_mean_size": 8.3, "mean_absolute_difference_in_changes_between_members_as_percent_of_their_mean_size": 27.1}, "r²SCAN against HSE06": {"on_each_member's_sign": {"agree": 6, "disagree": 0}, "on_each_pair's_order": {"agree": 14, "disagree": 0, "too_close_to_tell": 1}, "mean_difference": -0.87, "mean_absolute_difference_as_percent_of_the_mean_size": 16.1, "mean_absolute_difference_in_changes_between_members_as_percent_of_their_mean_size": 12.0}}}, {"quantity": "the level +1/−1, in eV over the valence edge of orthorhombic HfO₂", "methods_and_checks": ["Plane-wave PAW DFT, with waves that fade out about a cutoff of 510 eV and end at 561, the one k-point (¼, ¼, ¼) and 0.01 eV of Gaussian smearing. The meta-GGA r²SCAN and the screened hybrid HSE06 each relaxed all the atoms, at a fixed lattice. Each cell is a periodic stack of 200 to 350 atoms or so, and a charge's images are corrected for in a model of layered dielectrics. Each charge has the lowest form that a search found near that site with the charge kept at the defect. Where a level lies outside the stack's gap, one of its charges is only metastable, and may lie several eV over a form that gives its carrier to the bands. A layer's band edges are calculated apart, in the same functional on a k-mesh, and lined up by the potential at its inner atoms. They are the bulk material's, and lack a thin layer's confinement, though a monolayer's are those of the lone sheet. A crystal's have r²SCAN's shift from spin–orbit coupling, which nothing else has, and a glass's lie in the tails of its bands. Against 10 measured levels of dangling bonds at Si and SiC under SiO₂, HSE06 was 0.58 eV off on average (28% of the gap). That failed our check, as it did no better between like cases than predicting no change. On Si its +1/0 levels were on average 0.31 eV too low (28%), and its 0/−1 levels 0.13 eV too high (12%). On SiC those of a C adatom over a second-layer C, which may not be the measured centre, were 2.01 eV too high (62%). Against 46 measured levels of main-group defects in bulk crystals, placed in the middle of such stacks' channels, HSE06 gave a value for 43, and was 0.13 eV off on average (7% of the gap). That missed our marks, but beat predicting no change between like cases. Against 24 measured levels of transition metals placed likewise, HSE06 was 0.18 eV off on average (13% of the gap). That passed our check. Against 9 measured levels in insulators, which are less surely assigned, HSE06 gave a value for 7, and was 0.54 eV off on average (8% of the insulator's calculated gap), mostly too low. That missed our marks, but beat predicting no change between like cases. Against 36 measured valence offsets at insulators, HSE06 was 0.73 eV off on average (36% of their size), mostly too low. That missed our marks, but beat predicting no change between like cases. HSE06's isotropic hyperfine couplings were a median of 22% from 9 measured ones. That missed our marks, but beat predicting no change between like cases."], "members": [{"member": "in charge +1, 4.1 Å into the orthorhombic HfO₂ from interface 1, orthorhombic HfO₂(100) under amorphous SiO₂; in charge −1, 6.1 Å into the orthorhombic HfO₂ from interface 1, orthorhombic HfO₂(100) under amorphous SiO₂ (started beside O57)", "note": "In HSE06's charge 0 the H is no atom or hydride, but still a proton on an anion, and each electron beyond charge +1 lies on the stack's own atoms beside it.", "HSE06": 3.99, "HISS": 4.66, "TASK": 3.5, "r²SCAN": 3.16}, {"member": "in charge +1, 4.0 Å into the orthorhombic HfO₂ from interface 1, orthorhombic HfO₂(100) under amorphous SiO₂; in charge −1, 3.5 Å into the orthorhombic HfO₂ from interface 1, orthorhombic HfO₂(100) under amorphous SiO₂ (started beside O98)", "note": "In charge −1 the atoms ended in different forms in HSE06 and r²SCAN, so part of their difference is one of structure. In HSE06's charge 0 the H is no atom or hydride, but still a proton on an anion, and each electron beyond charge +1 lies on the stack's own atoms beside it.", "HSE06": 3.97, "HISS": 4.66, "TASK": 3.5, "r²SCAN": 3.13}, {"member": "in charge +1, 0.7 Å into the amorphous SiO₂ from interface 1, orthorhombic HfO₂(100) under amorphous SiO₂; in charge −1, 0.7 Å into the amorphous SiO₂ from interface 1, orthorhombic HfO₂(100) under amorphous SiO₂ (started beside O121)", "HSE06": 4.1, "HISS": 4.81, "TASK": 3.45, "r²SCAN": 3.2}, {"member": "in charge +1, 1.2 Å into the amorphous SiO₂ from interface 1, orthorhombic HfO₂(100) under amorphous SiO₂; in charge −1, 0.7 Å into the amorphous SiO₂ from interface 1, orthorhombic HfO₂(100) under amorphous SiO₂ (started beside O254)", "note": "In HSE06's charge 0 the H is no atom or hydride, but still a proton on an anion, and each electron beyond charge +1 lies on the stack's own atoms beside it.", "HSE06": 4.13, "HISS": 4.82, "TASK": 3.51, "r²SCAN": 3.26}, {"member": "in charge +1, 1.5 Å into the amorphous SiO₂ from interface 1, orthorhombic HfO₂(100) under amorphous SiO₂; in charge −1, 0.7 Å into the amorphous SiO₂ from interface 1, orthorhombic HfO₂(100) under amorphous SiO₂ (started beside O233)", "note": "In HSE06's charge 0 the H is no atom or hydride, but still a proton on an anion, and each electron beyond charge +1 lies on the stack's own atoms beside it.", "HSE06": 4.01, "HISS": 4.7, "TASK": 3.34, "r²SCAN": 3.13}, {"member": "in charge +1, 1.4 Å into the amorphous SiO₂ from interface 1, orthorhombic HfO₂(100) under amorphous SiO₂; in charge −1, 2.5 Å into the amorphous SiO₂ from interface 1, orthorhombic HfO₂(100) under amorphous SiO₂ (started beside O145)", "note": "In HSE06's charge 0 the H is no atom or hydride, but still a proton on an anion, and each electron beyond charge +1 lies on the stack's own atoms beside it.", "HSE06": 3.71, "HISS": 4.37, "TASK": 2.97, "r²SCAN": 2.84}, {"member": "in charge +1, 5.7 Å into the amorphous SiO₂ from interface 1, orthorhombic HfO₂(100) under amorphous SiO₂; in charge −1, 4.8 Å into the amorphous SiO₂ from interface 2, orthorhombic HfO₂(100) over amorphous SiO₂ (started beside O149)", "note": "In HSE06's charge 0 the H is no atom or hydride, but still a proton on an anion, and each electron beyond charge +1 lies on the stack's own atoms beside it.", "HSE06": 4.23, "HISS": 4.97, "TASK": 3.51, "r²SCAN": 3.36}], "agreement": {"margin": 0.05, "HISS against HSE06": {"on_each_member's_sign": {"agree": 7, "disagree": 0}, "on_each_pair's_order": {"agree": 17, "disagree": 0, "too_close_to_tell": 4}, "mean_difference": 0.693, "mean_absolute_difference_as_percent_of_the_mean_size": 17.2, "mean_absolute_difference_in_changes_between_members_as_percent_of_their_mean_size": 16.1}, "TASK against HSE06": {"on_each_member's_sign": {"agree": 7, "disagree": 0}, "on_each_pair's_order": {"agree": 10, "disagree": 0, "too_close_to_tell": 11}, "mean_difference": -0.623, "mean_absolute_difference_as_percent_of_the_mean_size": 15.5, "mean_absolute_difference_in_changes_between_members_as_percent_of_their_mean_size": 66.3}, "r²SCAN against HSE06": {"on_each_member's_sign": {"agree": 7, "disagree": 0}, "on_each_pair's_order": {"agree": 16, "disagree": 0, "too_close_to_tell": 5}, "mean_difference": -0.866, "mean_absolute_difference_as_percent_of_the_mean_size": 21.5, "mean_absolute_difference_in_changes_between_members_as_percent_of_their_mean_size": 14.6}}}, {"quantity": "the formation energy of charge +1, in eV, with atoms exchanged with their elements and the Fermi level at the valence edge of orthorhombic HfO₂", "methods_and_checks": ["Plane-wave PAW DFT, with waves that fade out about a cutoff of 510 eV and end at 561, the one k-point (¼, ¼, ¼) and 0.01 eV of Gaussian smearing. The meta-GGA r²SCAN and the screened hybrid HSE06 each relaxed all the atoms, at a fixed lattice. Each cell is a periodic stack of 200 to 350 atoms or so, and a charge's images are corrected for in a model of layered dielectrics. Each charge has the lowest form that a search found near that site with the charge kept at the defect. Where a level lies outside the stack's gap, one of its charges is only metastable, and may lie several eV over a form that gives its carrier to the bands. A layer's band edges are calculated apart, in the same functional on a k-mesh, and lined up by the potential at its inner atoms. They are the bulk material's, and lack a thin layer's confinement, though a monolayer's are those of the lone sheet. A crystal's have r²SCAN's shift from spin–orbit coupling, which nothing else has, and a glass's lie in the tails of its bands. Against 10 measured levels of dangling bonds at Si and SiC under SiO₂, HSE06 was 0.58 eV off on average (28% of the gap). That failed our check, as it did no better between like cases than predicting no change. On Si its +1/0 levels were on average 0.31 eV too low (28%), and its 0/−1 levels 0.13 eV too high (12%). On SiC those of a C adatom over a second-layer C, which may not be the measured centre, were 2.01 eV too high (62%). Against 46 measured levels of main-group defects in bulk crystals, placed in the middle of such stacks' channels, HSE06 gave a value for 43, and was 0.13 eV off on average (7% of the gap). That missed our marks, but beat predicting no change between like cases. Against 24 measured levels of transition metals placed likewise, HSE06 was 0.18 eV off on average (13% of the gap). That passed our check. Against 9 measured levels in insulators, which are less surely assigned, HSE06 gave a value for 7, and was 0.54 eV off on average (8% of the insulator's calculated gap), mostly too low. That missed our marks, but beat predicting no change between like cases. Against 36 measured valence offsets at insulators, HSE06 was 0.73 eV off on average (36% of their size), mostly too low. That missed our marks, but beat predicting no change between like cases. HSE06's isotropic hyperfine couplings were a median of 22% from 9 measured ones. That missed our marks, but beat predicting no change between like cases."], "members": [{"member": "4.1 Å into the orthorhombic HfO₂ from interface 1, orthorhombic HfO₂(100) under amorphous SiO₂ (started beside O57)", "note": "In HSE06's charge 0 the H is no atom or hydride, but still a proton on an anion, and each electron beyond charge +1 lies on the stack's own atoms beside it.", "HSE06": -2.8, "HISS": -3.43, "r²SCAN": -1.96}, {"member": "4.0 Å into the orthorhombic HfO₂ from interface 1, orthorhombic HfO₂(100) under amorphous SiO₂ (started beside O98)", "note": "In charge −1 the atoms ended in different forms in HSE06 and r²SCAN, so part of their difference is one of structure. In HSE06's charge 0 the H is no atom or hydride, but still a proton on an anion, and each electron beyond charge +1 lies on the stack's own atoms beside it.", "HSE06": -2.66, "HISS": -3.31, "r²SCAN": -1.83}, {"member": "0.7 Å into the amorphous SiO₂ from interface 1, orthorhombic HfO₂(100) under amorphous SiO₂ (started beside O121)", "HSE06": -3.89, "HISS": -4.63, "r²SCAN": -3.0}, {"member": "1.2 Å into the amorphous SiO₂ from interface 1, orthorhombic HfO₂(100) under amorphous SiO₂ (started beside O254)", "note": "In HSE06's charge 0 the H is no atom or hydride, but still a proton on an anion, and each electron beyond charge +1 lies on the stack's own atoms beside it.", "HSE06": -3.97, "HISS": -4.68, "r²SCAN": -3.12}, {"member": "1.4 Å into the amorphous SiO₂ from interface 1, orthorhombic HfO₂(100) under amorphous SiO₂ (started beside O145)", "note": "In HSE06's charge 0 the H is no atom or hydride, but still a proton on an anion, and each electron beyond charge +1 lies on the stack's own atoms beside it.", "HSE06": -3.37, "HISS": -4.03, "r²SCAN": -2.52}, {"member": "1.5 Å into the amorphous SiO₂ from interface 1, orthorhombic HfO₂(100) under amorphous SiO₂ (started beside O233)", "note": "In HSE06's charge 0 the H is no atom or hydride, but still a proton on an anion, and each electron beyond charge +1 lies on the stack's own atoms beside it.", "HSE06": -3.72, "HISS": -4.43, "r²SCAN": -2.86}, {"member": "5.7 Å into the amorphous SiO₂ from interface 1, orthorhombic HfO₂(100) under amorphous SiO₂ (started beside O149)", "note": "In HSE06's charge 0 the H is no atom or hydride, but still a proton on an anion, and each electron beyond charge +1 lies on the stack's own atoms beside it.", "HSE06": -2.44, "HISS": -3.07, "r²SCAN": -1.59}], "agreement": {"margin": 0.05, "all methods": {"on_each_member's_sign": {"agree": 7, "disagree": 0}, "on_each_pair's_order": {"agree": 20, "disagree": 0, "too_close_to_tell": 1}}, "HISS against HSE06": {"on_each_member's_sign": {"agree": 7, "disagree": 0}, "on_each_pair's_order": {"agree": 20, "disagree": 0, "too_close_to_tell": 1}, "mean_difference": -0.676, "mean_absolute_difference_as_percent_of_the_mean_size": 20.7, "mean_absolute_difference_in_changes_between_members_as_percent_of_their_mean_size": 6.9}, "r²SCAN against HSE06": {"on_each_member's_sign": {"agree": 7, "disagree": 0}, "on_each_pair's_order": {"agree": 21, "disagree": 0}, "mean_difference": 0.853, "mean_absolute_difference_as_percent_of_the_mean_size": 26.1, "mean_absolute_difference_in_changes_between_members_as_percent_of_their_mean_size": 2.8}}}]}